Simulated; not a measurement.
{"property": "hyperfine couplings of a paramagnetic defect, as ESR and ENDOR would see them", "host": "wurtzite AlN", "formula": "AlN", "defect": "As on a site of Al", "symbol": "As_Al", "charge": -1, "spin_S": "1/2", "method": "Every coupling is calculated by DFT, and not measured, in the plane-wave PAW program VASP 6.6.1 (a patched build), with the tensors as in Szász, Hornos, Marsman and Gali (Phys. Rev. B 88, 075202). Each is under its method's name: the screened hybrid HSE06; DD-PBE0, an unscreened hybrid with a share of 1/ε∞ = 0.236 of exact exchange (with ε∞ from r²SCAN in our DFT code); the meta-GGA r²SCAN; or the GGA PBEsol. With less exact exchange a trapped carrier tends to spread further. The cell has 160 sites, on r²SCAN's lattice from our DFT code, with the Γ point alone, a cutoff of 400 eV and the PAW files Al_GW, As_GW and N. The starting structure and the spin came from an earlier search over sites, shapes and spins, in r²SCAN and HSE06 in our DFT code. HSE06 relaxed it at that spin, aiming at forces under 0.05 eV/Å. Each method was then made self-consistent at that one structure and spin, from HSE06's orbitals. To show the one k-point's error, which is probably smaller in the hybrids, PBEsol was also run on a 2×2×2 Monkhorst–Pack mesh. The contact term includes VASP's perturbative term for the core's polarisation at N, which VASP finds with a GGA's potential in every method. It leaves out the frozen core's polarisation at Al and As. The calculation is scalar-relativistic, with no spin–orbit coupling, and so has no g shift and no orbital term. It has no vibrations either. Nuclear spins, moments and abundances are from EasySpin's table, after Stone (IAEA INDC(NDS)-0658 and 0650).", "lab_check": "For nuclei other than transition-metal guests' own, the method passed its check against 73 measured couplings of 45 centres: HSE06's median error in a coupling's size was 7%, with 65 within 30%. DD-PBE0's was 7%, r²SCAN's 10% and PBEsol's 19%. HSE06's median error in 16 measured quadrupole couplings' sizes was 8%, and 58 of 71 centres had the point group of their source's model. Signs weren't checked, and many of the measured values were read from abstracts or from others' tables. Another 8 measured centres have no finished calculation.", "known_error": "In tests in HSE06 on a few centres, the largest coupling of the atom with the most spin changed by up to 7% in a cell twice as large (5 centres, in SiC, AlN, Si₃N₄ and HfO₂), by up to 3% with a higher cutoff and finer grids (9 centres), and by under 1% when relaxed further (10). In the first two of those tests, weaker couplings changed by up to 11% and 6%. All of those were at the Γ point. For five more centres in smaller cells of InGaZnO₄, In₂O₃ and ZnO, three of them at a mean-value point, the higher cutoff and finer grids changed none by over 4%. In narrower gaps the spin reaches further, and the errors are larger: for Se⁺ in Si, in PBEsol, 512 sites on a mesh changed the nearest Si's coupling by about 20%, and a weaker one by over a factor of two. Each PAW file was tested on a few small radicals or free ions, against all-electron X2C in PySCF in the same functional, with the coupling's operator by our own code. Each isotope below has VASP's error in a for the worst test with s-like spin, and for the worst with pure p or d spin, whose a comes from polarisation alone, where there was such a test. Those errors are percentages of the all-electron HSE06 value, and a positive one lies on the side away from zero. With p or d spin, much of r²SCAN's and PBEsol's difference from HSE06 in a is this error in the core's treatment, so b and the atoms' spins compare the functionals more fairly. The field gradients weren't tested in that way. Quadrupole couplings of B, Zn, Ga, Ge and In may be somewhat off. Searching 47 defects again, with three times the random moves, found a state that was over 0.1 eV lower at 5 of their 154 stable charges (3%), all in oxides.", "definitions": "Couplings are for H = S·A·I, with the state's whole spin S, and include the sign of the isotope's magnetic moment. The isotropic part a is the contact term. The axial part b is half of the dipolar principal value of largest size, so an axial tensor has a + 2b along its axis and a − b across it. At g = 2, 28.0 MHz splits a line by 1 mT. Vzz is the electric field gradient's principal value of largest size, and η is |Vxx − Vyy|/|Vzz|. In the methods other than HSE06, b and Vzz are from the principal values whose axes lie nearest to HSE06's. An atom's spin is the net spin, in electrons, of all the space that is nearer to it than to any other atom, so a vacancy's is shared among its neighbours. The parts by angular momentum are those within its PAW sphere, which misses much of a diffuse orbital and can take in some of a neighbour's. Places are in Å from the defect's middle. They and the axes are in the Cartesian frame of the primitive cell below. A small v is a vacancy.", "notes": ["In the search this charge was never the lowest, at any Fermi level in the gap, so it would be seen only out of equilibrium, as after light or irradiation.", "The quadrupole coupling of Al may be somewhat too small, through its PAW file."], "structure_in_HSE06": {"in_words": "One As lies 0.38 Å from a 4-fold site of Al, with 3 N at 1.95 to 2.49 Å. Of the host's other atoms, these have drawn together: Al–N from 3.08 to 2.08 Å.", "atoms_as_element_x_y_z_spin": ["As 0.00 0.00 0.00 0.47", "N -1.34 1.11 -0.87 0.04", "N 0.28 -1.72 -0.88 0.04", "N 2.02 1.17 -0.84 0.21", "N 0.31 0.19 2.53 0.01"]}, "spin_on_all_atoms_by_element": {"HSE06": {"Al": 0.14, "As": 0.47, "N": 0.39}, "DD-PBE0": {"Al": 0.14, "As": 0.47, "N": 0.39}, "r²SCAN": {"Al": 0.14, "As": 0.46, "N": 0.41}, "PBEsol": {"Al": 0.17, "As": 0.43, "N": 0.41}, "PBEsol on the mesh": {"Al": 0.16, "As": 0.43, "N": 0.41}}, "isotopes": {"⁷⁵As": {"I": "3/2", "γ/2π_MHz/T": 7.315, "Q_barn": 0.314, "natural_abundance_percent": 100.0, "tests_on_radicals": {"with s-like spin": {"all_electron_a_in_HSE06_MHz": 1127, "VASP's_error_percent": {"HSE06": 2, "r²SCAN": -3, "PBEsol": 3}}, "with pure p spin": {"all_electron_a_in_HSE06_MHz": -25.0, "VASP's_error_percent": {"HSE06": 43, "r²SCAN": 218, "PBEsol": -30}}, "VASP's_error_in_b_in_HSE06_percent": 1}}, "¹⁴N": {"I": "1", "γ/2π_MHz/T": 3.078, "Q_barn": 0.02044, "natural_abundance_percent": 99.632, "tests_on_radicals": {"with s-like spin": {"all_electron_a_in_HSE06_MHz": 127, "VASP's_error_percent": {"HSE06": 2, "r²SCAN": 13, "PBEsol": 5}}, "with pure p spin": {"all_electron_a_in_HSE06_MHz": 26.2, "VASP's_error_percent": {"HSE06": 6, "r²SCAN": 67, "PBEsol": 22}}, "VASP's_error_in_b_in_HSE06_percent": 3}}, "²⁷Al": {"I": "5/2", "γ/2π_MHz/T": 11.103, "Q_barn": 0.1466, "natural_abundance_percent": 100.0, "tests_on_radicals": {"with s-like spin": {"all_electron_a_in_HSE06_MHz": 640, "VASP's_error_percent": {"HSE06": -1, "r²SCAN": -5, "PBEsol": 0}}, "with pure p spin": {"all_electron_a_in_HSE06_MHz": -118, "VASP's_error_percent": {"HSE06": 4, "r²SCAN": 11, "PBEsol": -4}}, "VASP's_error_in_b_in_HSE06_percent": 0}}}, "about_the_shells": "No symmetry was imposed on the runs. The approximate point group has those of the crystal's operations that keep the nearby atoms within 0.07 Å (0.2 Å in a flexible network, if its bonds match), and the main spins and their couplings within 15%, in HSE06 or on a mesh if one was run. Spins and tensors are averaged over it, since the supercell and its k-point often have less symmetry than the defect. Where they split like nuclei by more than that, the group found is too low. A shell is the nuclei of one element that lie about as far from the defect's middle and whose principal values match within about 5% of the largest, by symmetry or by chance. Its values are their mean, and its place, neighbours and axis are those of one of them. Only the defect's own atoms, those with the most spin and the most strongly coupled are given, and none that lies nearly as close to the defect's image in the next cell. The values are for one frozen structure, whose spin can be gathered on fewer atoms than ESR finds. A real centre that hops or tunnels between like distortions shows their average, and one on another of the host's sites may differ.", "approximate_point_group": "Cs", "shells": [{"nucleus": "⁷⁵As", "count": 1, "role": "the defect's own and the one with the most spin in HSE06", "place_Å": "0.00 0.00 0.00", "neighbours": "2 N at 1.95 Å", "spin_on_each_atom": {"HSE06": 0.472, "DD-PBE0": 0.47, "r²SCAN": 0.459, "PBEsol": 0.43, "PBEsol on the mesh": 0.428}, "spin_in_its_sphere_in_HSE06": {"s": 0.011, "p": 0.272, "d": 0.009}, "isotropic_a_MHz": {"HSE06": 148, "DD-PBE0": 133, "r²SCAN": 148, "PBEsol": 122, "PBEsol on the mesh": 125}, "axial_b_MHz": {"HSE06": 201, "DD-PBE0": 201, "r²SCAN": 199, "PBEsol": 180, "PBEsol on the mesh": 179}, "principal_values_in_HSE06_MHz": [551, -59.1, -47.2], "axis_of_b_in_HSE06": "0.82 0.48 -0.31", "quadrupole_coupling_eQVzz/h_MHz": {"HSE06": -176, "DD-PBE0": -175, "r²SCAN": -177, "PBEsol": -162, "PBEsol on the mesh": -161}, "η_in_HSE06": 0.46}, {"nucleus": "¹⁴N", "count": 1, "place_Å": "2.02 1.17 -0.84", "from_the_nearest_atom_with_the_most_spin_Å": 2.49, "neighbours": "3 Al at 1.82 to 1.83 Å", "spin_on_each_atom": {"HSE06": 0.208, "DD-PBE0": 0.207, "r²SCAN": 0.212, "PBEsol": 0.199, "PBEsol on the mesh": 0.2}, "spin_in_its_sphere_in_HSE06": {"s": 0.021, "p": 0.136}, "isotropic_a_MHz": {"HSE06": 56.8, "DD-PBE0": 56.4, "r²SCAN": 61.4, "PBEsol": 49.3, "PBEsol on the mesh": 49.5}, "core's_part_of_a_in_HSE06_MHz": -9.35, "axial_b_MHz": {"HSE06": 9.96, "DD-PBE0": 9.94, "r²SCAN": 10.2, "PBEsol": 9.06, "PBEsol on the mesh": 9.15}, "principal_values_in_HSE06_MHz": [76.7, 46.8, 46.8], "axis_of_b_in_HSE06": "0.79 0.46 -0.41", "quadrupole_coupling_eQVzz/h_MHz": {"HSE06": 0.67, "DD-PBE0": 0.66, "r²SCAN": 0.72, "PBEsol": 0.71, "PBEsol on the mesh": 0.71}, "η_in_HSE06": 0.21}, {"nucleus": "²⁷Al", "count": 2, "place_Å": "-1.26 -4.32 2.34", "from_the_nearest_atom_with_the_most_spin_Å": 5.07, "neighbours": "4 N at 1.88 to 1.90 Å", "spin_on_each_atom": {"HSE06": 0.004, "DD-PBE0": 0.004, "r²SCAN": 0.004, "PBEsol": 0.004, "PBEsol on the mesh": 0.004}, "spin_in_its_sphere_in_HSE06": {"s": 0.001, "p": 0.002}, "isotropic_a_MHz": {"HSE06": 10.1, "DD-PBE0": 10.3, "r²SCAN": 11.4, "PBEsol": 12.3, "PBEsol on the mesh": 13.4}, "axial_b_MHz": {"HSE06": 0.78, "DD-PBE0": 0.79, "r²SCAN": 0.84, "PBEsol": 0.81, "PBEsol on the mesh": 0.83}, "principal_values_in_HSE06_MHz": [11.7, 9.39, 9.33], "axis_of_b_in_HSE06": "-0.05 0.97 -0.25", "quadrupole_coupling_eQVzz/h_MHz": {"HSE06": 1.61, "DD-PBE0": 1.61, "r²SCAN": 1.6, "PBEsol": 1.57, "PBEsol on the mesh": 1.55}, "η_in_HSE06": 0.4}, {"nucleus": "²⁷Al", "count": 2, "place_Å": "1.87 2.86 -0.15", "from_the_nearest_atom_with_the_most_spin_Å": 3.42, "neighbours": "4 N at 1.83 to 1.91 Å", "spin_on_each_atom": {"HSE06": 0.001, "DD-PBE0": 0.001, "r²SCAN": 0.001, "PBEsol": 0.003, "PBEsol on the mesh": 0.003}, "spin_in_its_sphere_in_HSE06": {"s": -0.001, "p": -0.001, "d": 0.001}, "isotropic_a_MHz": {"HSE06": -8.88, "DD-PBE0": -8.8, "r²SCAN": -9.7, "PBEsol": -7.51, "PBEsol on the mesh": -7.73}, "axial_b_MHz": {"HSE06": 0.45, "DD-PBE0": 0.45, "r²SCAN": 0.45, "PBEsol": 0.49, "PBEsol on the mesh": 0.47}, "principal_values_in_HSE06_MHz": [-9.7, -8.96, -7.97], "quadrupole_coupling_eQVzz/h_MHz": {"HSE06": -6.07, "DD-PBE0": -6.08, "r²SCAN": -5.9, "PBEsol": -5.85, "PBEsol on the mesh": -5.86}, "η_in_HSE06": 0.32}, {"nucleus": "²⁷Al", "count": 1, "place_Å": "1.87 1.09 -2.66", "from_the_nearest_atom_with_the_most_spin_Å": 3.43, "neighbours": "4 N at 1.82 to 1.91 Å", "spin_on_each_atom": {"HSE06": 0.007, "DD-PBE0": 0.008, "r²SCAN": 0.008, "PBEsol": 0.01, "PBEsol on the mesh": 0.01}, "spin_in_its_sphere_in_HSE06": {"s": -0.001, "p": 0.001, "d": 0.002}, "isotropic_a_MHz": {"HSE06": -6.31, "DD-PBE0": -6.18, "r²SCAN": -6.36, "PBEsol": -4.42, "PBEsol on the mesh": -3.69}, "axial_b_MHz": {"HSE06": 1.04, "DD-PBE0": 1.05, "r²SCAN": 1.13, "PBEsol": 1.22, "PBEsol on the mesh": 1.23}, "principal_values_in_HSE06_MHz": [-7.81, -6.9, -4.22], "axis_of_b_in_HSE06": "0.71 0.41 0.58", "quadrupole_coupling_eQVzz/h_MHz": {"HSE06": -4.54, "DD-PBE0": -4.54, "r²SCAN": -4.35, "PBEsol": -4.3, "PBEsol on the mesh": -4.36}, "η_in_HSE06": 0.28}, {"nucleus": "¹⁴N", "count": 2, "place_Å": "-1.25 -2.52 1.77", "from_the_nearest_atom_with_the_most_spin_Å": 3.33, "neighbours": "4 Al at 1.88 to 1.90 Å", "spin_on_each_atom": {"HSE06": 0.023, "DD-PBE0": 0.023, "r²SCAN": 0.024, "PBEsol": 0.024, "PBEsol on the mesh": 0.023}, "spin_in_its_sphere_in_HSE06": {"s": 0.002, "p": 0.009}, "isotropic_a_MHz": {"HSE06": 5.42, "DD-PBE0": 5.44, "r²SCAN": 6.34, "PBEsol": 5.37, "PBEsol on the mesh": 5.73}, "core's_part_of_a_in_HSE06_MHz": -0.63, "axial_b_MHz": {"HSE06": 0.85, "DD-PBE0": 0.85, "r²SCAN": 0.93, "PBEsol": 0.83, "PBEsol on the mesh": 0.79}, "principal_values_in_HSE06_MHz": [7.11, 4.58, 4.56], "axis_of_b_in_HSE06": "0.23 0.80 -0.56", "quadrupole_coupling_eQVzz/h_MHz": {"HSE06": 0.13, "DD-PBE0": 0.13, "r²SCAN": 0.13, "PBEsol": 0.13, "PBEsol on the mesh": 0.12}, "η_in_HSE06": 0.88}, {"nucleus": "²⁷Al", "count": 2, "place_Å": "-1.25 1.08 -2.73", "from_the_nearest_atom_with_the_most_spin_Å": 3.2, "neighbours": "4 N at 1.87 to 1.88 Å", "spin_on_each_atom": {"HSE06": 0.003, "DD-PBE0": 0.003, "r²SCAN": 0.003, "PBEsol": 0.004, "PBEsol on the mesh": 0.004}, "spin_in_its_sphere_in_HSE06": {"s": 0.001, "d": 0.001}, "isotropic_a_MHz": {"HSE06": 5.26, "DD-PBE0": 5.37, "r²SCAN": 5.55, "PBEsol": 7.1, "PBEsol on the mesh": 6.26}, "axial_b_MHz": {"HSE06": 0.59, "DD-PBE0": 0.59, "r²SCAN": 0.6, "PBEsol": 0.59, "PBEsol on the mesh": 0.59}, "principal_values_in_HSE06_MHz": [6.44, 4.8, 4.56], "axis_of_b_in_HSE06": "0.44 0.12 0.89", "quadrupole_coupling_eQVzz/h_MHz": {"HSE06": 2.82, "DD-PBE0": 2.82, "r²SCAN": 2.75, "PBEsol": 2.72, "PBEsol on the mesh": 2.65}, "η_in_HSE06": 0.09}, {"nucleus": "²⁷Al", "count": 2, "place_Å": "-1.27 -2.51 -0.13", "from_the_nearest_atom_with_the_most_spin_Å": 2.81, "neighbours": "4 N at 1.89 to 1.90 Å", "spin_on_each_atom": {"HSE06": 0.039, "DD-PBE0": 0.04, "r²SCAN": 0.038, "PBEsol": 0.042, "PBEsol on the mesh": 0.041}, "spin_in_its_sphere_in_HSE06": {"p": 0.003, "d": 0.007}, "isotropic_a_MHz": {"HSE06": -2.41, "DD-PBE0": -2.06, "r²SCAN": -3.53, "PBEsol": 4.6, "PBEsol on the mesh": 2.81}, "axial_b_MHz": {"HSE06": 1.97, "DD-PBE0": 1.98, "r²SCAN": 1.94, "PBEsol": 2.24, "PBEsol on the mesh": 2.12}, "principal_values_in_HSE06_MHz": [-4.64, -4.12, 1.54], "axis_of_b_in_HSE06": "-0.18 0.87 0.45", "quadrupole_coupling_eQVzz/h_MHz": {"HSE06": -1.68, "DD-PBE0": -1.68, "r²SCAN": -1.65, "PBEsol": -1.68, "PBEsol on the mesh": -1.69}, "η_in_HSE06": 0.88}], "agreement_between_methods": {"about": "Each is against HSE06. The overlap is 1 − Σ|s − s′|/Σ(|s| + |s′|) over all atoms, and is 1 where their spins are the same. The counts and the mean are over the shells above that have a principal value of 5 MHz or more in HSE06, and the mean is of the changes' sizes, in the principal value whose axis lies nearest to that of HSE06's largest. DD-PBE0 has nearly HSE06's share of exact exchange in this host, so their agreement is little test.", "DD-PBE0": {"overlap_of_the_atoms'_spins": 1.0, "shells_with_the_same_sign_of_a": "7 of 7", "same_strongest_shell": true, "mean_change_in_the_largest_principal_value_percent": 1}, "r²SCAN": {"overlap_of_the_atoms'_spins": 0.98, "shells_with_the_same_sign_of_a": "7 of 7", "same_strongest_shell": true, "mean_change_in_the_largest_principal_value_percent": 7}, "PBEsol": {"overlap_of_the_atoms'_spins": 0.95, "shells_with_the_same_sign_of_a": "7 of 7", "same_strongest_shell": true, "mean_change_in_the_largest_principal_value_percent": 15}}, "host_crystal": {"space_group": "P6_3mc", "primitive_cell_Å": ["3.1071 0.0000 0.0000", "-1.5536 2.6908 0.0000", "0.0000 0.0000 4.9789"], "supercell_matrix": [[-4, 0, 0], [1, -2, 2], [2, 5, 0]], "nearest_image_Å": 12.4}, "run_times": ["a rough start in PBEsol or PBEsol+U, an HSE06 relaxation, and the couplings in HSE06 and then in the three other methods, and in PBEsol on a mesh, in VASP (160 atoms): 2,913 s on 16 vCPUs (Intel Xeon)."]}